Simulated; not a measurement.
{"formula": "BaCaRh4", "space_group": "F-43m", "property": "electric field gradients and quadrupole couplings", "method": {"name": "r²SCAN", "program": "dft", "known_error": "In our tests on 74 crystals, none a known magnet or with a U, 83 quadrupole couplings lay typically 10% from the measured ones, but small ones can be far off, and in four salts with nearly degenerate d orbitals Fe's Mössbauer splittings were mostly 1.6 to 3 times too large."}, "notes": ["The gradients are for atoms at rest. Vzz is the tensor's principal value of largest size.", "The gradients are those of the magnetic state, whose order, uneven filling of the orbitals or slight distortion can give a site a gradient or an asymmetry that the structure's symmetry forbids. Where it makes a site's atoms differ, the largest is given."], "caution": "The crystal's structure or ground state is in some doubt; see the notes after the results.", "values": {"sites": {"Ba": {"Vzz_1e21_V_per_m2": 0.0}, "Ca": {"Vzz_1e21_V_per_m2": 0.0}, "Rh": {"Vzz_1e21_V_per_m2": -3.36, "asymmetry": 0.0, "Vzz_axis": "along ⟨111⟩"}}}, "structure": {"cell": {"a": 7.692}, "sites": [["Ba", "4a", 0, 0, 0], ["Ca", "4c", 0.25, 0.25, 0.25], ["Rh", "16e", 0.6245, 0.6245, 0.6245]], "relaxed_in": "r²SCAN", "starting_structure": "a calculated one from the Alexandria database"}, "ground_state": {"method": "r²SCAN", "program": "dft", "energy_above_hull_meV_per_atom": 78, "magnetic_order": "ferromagnetic"}, "notes_on_the_results": {"notes": ["Among the atoms of Rh, Vzz lies along 4 different directions.", "By Löwdin's projections, Rh's d orbitals hold 8.32 electrons, and dxy + dx²−y² − (dxz + dyz)/2 − dz² is +0.28, with z along the axis of Vzz. These counts move charge from anions to cations, so they compare only between sites with like neighbours, and to about 0.03 electron. A positive imbalance makes Vzz more positive, but uneven p orbitals, which aren't counted, often outweigh it.", "The remaining notes are on the crystal's structure and ground state.", "DFT often gives a metal weak moments that the real one lacks, so this one's may not be real."]}, "run_times": {"this_property": ["r²SCAN single point with electric field gradients (6 atoms, 15×15×15 k-mesh, spin-polarised): 34 s on 16 vCPUs (AMD EPYC).", "r²SCAN single point with electric field gradients (6 atoms, 12×12×12 k-mesh, spin-polarised): 60 s on 4 vCPUs (AMD EPYC).", "r²SCAN single point (6 atoms, 9×9×9 k-mesh, spin-polarised): 35 s on 4 vCPUs (AMD EPYC).", "Together these used 15 vCPU-minutes."]}}